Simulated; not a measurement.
{"formula": "RbO3", "space_group": "P2_1", "property": "relaxed structure and formation energy", "method": {"name": "r²SCAN", "program": "dft", "known_error": "On oxides and halides in our tests, it missed measured formation enthalpies by 0.07 eV per atom and volumes by 1% on average. Its competing phases and elements may have used any of our builds. Put on one zero, their energies agreed within 0.13 meV per atom in nine of ten, but about one magnetic run in fifty ended in another state."}, "notes": ["A learned potential took the relaxation's first steps, and DFT finished it. No distortion of lower symmetry was looked for, except any that an order of spins or orbitals brings, so the crystal may be unstable against one.", "The hull is built from a list of measured and predicted phases of these elements, in the same method. Most of those were relaxed by a learned potential and then loosely by DFT, which in a few left the potential's cell as it was.", "A label such as O1 counts that element's sites, in the structure's order.", "The formation energy is relative to bcc Rb and O₂ molecules.", "r²SCAN can choose the wrong magnetic order, or give one to a crystal that really has none."], "caution": "Some of these results are doubtful; see the notes after them.", "structure": {"cell": {"a": 4.359, "b": 5.922, "c": 5.533, "beta": 99.9}, "sites": [["Rb", "2a", 0.0545, 0, 0.2285], ["O", "2a", 0.2261, 0.4933, 0.3248], ["O", "2a", 0.4841, 0.1821, 0.9073], ["O", "2a", 0.5139, 0.5338, 0.2759]], "relaxed_in": "r²SCAN", "before_relaxation": {"source": "a calculated one from the Materials Cloud three-dimensional crystals database, as copied in the data set Massive Atomic Diversity", "space_group": "P2_1", "cell": {"a": 4.399, "b": 5.939, "c": 5.481, "beta": 98.24}, "sites": [["Rb", "2a", 0.0485, 0, 0.2239], ["O", "2a", 0.2053, 0.49, 0.3157], ["O", "2a", 0.4864, 0.1856, 0.9025], ["O", "2a", 0.497, 0.5393, 0.2829]]}}, "values": {"formation_energy_eV_per_atom": -0.664, "energy_above_hull_meV_per_atom": 45, "cohesive_energy_eV_per_atom": 2.98, "band_gap_eV": 1.62, "gap_is_direct": false, "least_direct_gap_eV": 1.77, "density_g_per_cm3": 3.15, "volume_Å3_per_atom": 17.59, "magnetic_order": "antiferromagnetic", "kind_of_order_is_decided_in_this_method": true, "net_moment_μB_per_formula_unit": 0.0, "dimensions_of_bonding": 3, "is_polar": true, "nearest_neighbours_Å": {"O–O": 1.34, "Rb–O": 2.94}, "neighbours": {"Rb": "9 O at 2.94 to 3.12 Å [2 more O at 3.39 to 3.40 Å]", "O1": "1 O at 1.35 Å and 4 Rb at 2.94 to 3.12 Å", "O2": "1 O at 1.34 Å and 4 Rb (1 at 2.95 and 3 at 3.00 Å)", "O3": "2 O at 1.34 and 1.35 Å (113° apart) and 1 Rb at 3.05 Å"}, "shortest_distances_of_other_pairs_Å": {"Rb–Rb": 3.87}, "lowest_mixture_of_other_formulas": [{"formula": "Rb(O2)2", "space_group": "Cmce", "share_of_atoms": 0.625, "formation_energy_eV_per_atom": -0.573, "structure_is_from": "Alexandria"}, {"formula": "RbO2", "space_group": "Immm", "share_of_atoms": 0.375, "formation_energy_eV_per_atom": -0.936, "structure_is_by_analogy": true}], "energy_above_that_mixture_meV_per_atom": 45}, "notes_on_the_results": {"notes": ["Another structure of this formula, one from the Materials Project in space group P2_1/c, lies 3 meV per atom below the crystal, which counts as a tie, and has nearly the same volume.", "The band gap is indirect, from Γ to the zone-boundary point k = (0.5, 0.5, −0.5). The least direct gap lies at a point near k = (0.36, 0.32, −0.47). Here k is in the reciprocal axes of the conventional cell.", "Where a spin is spread over several atoms, as here, the gap in r²SCAN was typically about half of HSE06's in our tests."]}, "run_times": {"relaxation_and_ground_state": ["r²SCAN single point, 16 runs: from 7 s (8 atoms, 72 k-points, light settings) to 12 s (16 atoms, 32 k-points, spin-polarised, light settings) on 4 vCPUs (AMD EPYC), summing to 2.8 min.", "r²SCAN single point, 2 runs (8 atoms, 280 k-points, spin-polarised): 12 to 14 s each on 16 vCPUs (AMD EPYC).", "r²SCAN relaxation (8 atoms, 60 k-points, spin-polarised, 7 steps): 22 s on 4 vCPUs (AMD EPYC).", "r²SCAN single point with band energies, 2 runs (8 atoms, 280 k-points, spin-polarised): 16 s (bands at 75 k-points) and 22 s (bands at 250 k-points) on 16 vCPUs (AMD EPYC).", "Together these used 30 vCPU-minutes."]}}